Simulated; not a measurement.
{"formula": "Hf2V3Mn", "space_group": "R-3m", "property": "orbital make-up of the electronic states", "method": {"name": "r²SCAN, with Löwdin's projections of the states", "program": "our DFT code", "known_error": "In our tests on 61 crystals, our DFT code and VASP agreed within 0.05 eV on a centre and 1 point on a share nine times in ten, but another choice of orbitals often changes a share by 10 to 60% of itself, and typically moves a centre by 0.1 eV, or by 0.3 for an early metal's d and 0.7 for a metal's p."}, "notes": ["Our DFT code projects the states on free atoms' orbitals, made orthogonal by Löwdin's method, and our own script averages over energy, so counts and shares are approximate.", "A shell's centre is the mean energy of the middle 80% of its filled states, over all its element's atoms, and its marks are the means around their 10% and 90% points. Its count includes its share of the bonds, so a formally empty shell has one too.", "Energies are from the Fermi level, and states are counted down to −12 eV, or −17 for Hf 5d and V 3d. A shell may have gaps between its marks, so its centre is a mean and needn't be a level. Weight in a distant band can pull a mark far out, and the centre too.", "Densities of states are of both spins, and are converged to about 5%, except beside narrow peaks and in dips. Those at the Fermi level are averaged over about 0.1 eV, so beside a steep edge they take in its tail.", "The rest of the states lies in shells that aren't named, such as most elements' outer s, or in no orbital, as between the atoms. Most metals' empty p shells aren't projected on, so their neighbours' counts and shares take in part of that weight.", "These states are calculated without spin–orbit coupling, which would split Hf 5d.", "The remaining notes are on the crystal's structure and ground state.", "r²SCAN can give a metal moments that are too large, or that the real one lacks, and can choose the wrong order."], "structure": {"cell": {"a": 5.21, "c": 12.416}, "sites": [["Hf", "6c", 0, 0, 0.3748], ["V", "9d", 0.5, 0, 0.5], ["Mn", "3a", 0, 0, 0]], "relaxed_in": "r²SCAN", "starting_structure": "a calculated one from the Alexandria database"}, "values": {"filled_shells": {"Hf 5d": {"electrons_per_atom": 3.2, "centre_eV": -1.43, "lower_mark_eV": -3.4, "upper_mark_eV": -0.3}, "V 3d": {"electrons_per_atom": 3.9, "centre_eV": -1.37, "lower_mark_eV": -3.1, "upper_mark_eV": -0.4}, "Mn 3d": {"electrons_per_atom": 5.8, "centre_eV": -2.13, "lower_mark_eV": -3.2, "upper_mark_eV": -0.6}}, "states_at_the_fermi_level_per_eV_per_atom": 0.87, "mean_states_per_eV_per_atom_in_ranges_from_the_fermi_level": {"−1.5 to 0 eV": 1.61, "−0.3 to 0 eV": 1.18, "0 to 0.3 eV": 0.76, "0 to 1.5 eV": 0.96}, "shares_at_the_fermi_level_percent": {"V 3d": 49, "Hf 5d": 30, "Mn 3d": 4, "the rest": 17}, "states_at_the_fermi_level_per_eV_per_atom_of_its_element": {"Hf 5d": 0.8, "V 3d": 0.85, "Mn 3d": 0.2}}, "ground_state": {"method": "r²SCAN", "program": "our DFT code", "energy_above_hull_meV_per_atom": 0, "magnetic_order": "ferrimagnetic"}, "notes_on_the_results": {"notes": ["Within 1.5 eV of the Fermi level the density of states, per eV and atom and averaged over about 0.1 eV, is highest (1.97) at −1.15 eV. It stays above half of that from −1.58 to −0.08 eV, which reaches beyond those 1.5 eV. Within 1.5 eV of the Fermi level it is lowest (0.49) at +0.55 eV."]}, "run_times": {"this_property": ["Our DFT code, r²SCAN single point with density of states (6 atoms, 9×9×9 k-mesh, 16×16×16 k-mesh for the density of states, spin-polarised): 42 s on 16 vCPUs (AMD EPYC)."]}}